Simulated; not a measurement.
{"formula": "Au2Zn3Ga", "space_group": "Pmc2_1", "property": "electric field gradients and quadrupole couplings", "method": {"name": "r²SCAN", "program": "dft", "known_error": "These runs use's own PAW data, which differ from the ground state's."}, "notes": ["The gradients are for atoms at rest. Vzz is the tensor's principal value of largest size. A coupling is the size of eQVzz/h, for the isotope's tabulated quadrupole moment Q (Stone, IAEA, INDC(NDS)-0833, 2021). A site's number counts its element's sites in the structure's order.", "Spin–orbit coupling is left out, which can move the gradients at and beside Au. In our tests it moved some heavy elements' by next to nothing, and Bi's in Bi₂Se₃ by over half."], "caution": "Some of these results are doubtful; see the notes after them.", "values": {"sites": {"Au1": {"Vzz_1e21_V_per_m2": -18.1, "asymmetry": 0.55, "Vzz_axis": "towards a neighbouring Zn", "isotope": "197Au", "quadrupole_coupling_size_MHz": 239, "highest_NQR_line_MHz": 126}, "Au2": {"Vzz_1e21_V_per_m2": -17.9, "asymmetry": 0.33, "Vzz_axis": "towards a neighbouring Zn", "isotope": "197Au", "quadrupole_coupling_size_MHz": 236, "highest_NQR_line_MHz": 120}, "Zn1": {"Vzz_1e21_V_per_m2": 2.86, "asymmetry": 0.56, "isotope": "67Zn", "quadrupole_coupling_size_MHz": 8.43, "highest_NQR_line_MHz": 2.4}, "Zn2": {"Vzz_1e21_V_per_m2": -2.03, "asymmetry": 0.42, "isotope": "67Zn", "quadrupole_coupling_size_MHz": 5.97, "highest_NQR_line_MHz": 1.74}, "Zn3": {"Vzz_1e21_V_per_m2": -3.46, "asymmetry": 0.56, "isotope": "67Zn", "quadrupole_coupling_size_MHz": 10.2, "highest_NQR_line_MHz": 2.9}, "Ga": {"Vzz_1e21_V_per_m2": -3.77, "asymmetry": 0.21, "isotope": "69Ga", "quadrupole_coupling_size_MHz": 15.6, "highest_NQR_line_MHz": 7.85}}}, "structure": {"cell": {"a": 3.333, "b": 8.622, "c": 6.829}, "sites": [["Au", "2a", 0, 0.1161, 0], ["Au", "2b", 0.5, 0.3837, 0.4643], ["Zn", "2a", 0, 0.176, 0.6183], ["Zn", "2a", 0, 0.4146, 0.1568], ["Zn", "2b", 0.5, 0.3298, 0.8546], ["Ga", "2b", 0.5, 0.0979, 0.3064]], "relaxed_in": "r²SCAN", "starting_structure": "a calculated one from the Alexandria database"}, "ground_state": {"method": "r²SCAN", "program": "dft", "energy_above_hull_meV_per_atom": 50, "magnetic_order": "none"}, "notes_on_the_results": {"notes": ["By Löwdin's projections in the DFT code, Au1's d orbitals hold 9.65 electrons, and dxy + dx²−y² − (dxz + dyz)/2 − dz² is −0.01, with z along the axis of Vzz; Au2's d orbitals hold 9.74 electrons, and dxy + dx²−y² − (dxz + dyz)/2 − dz² is +0.03, with z along the axis of Vzz. These counts move charge from anions to cations, so they compare only between sites with like neighbours, and to about 0.03 electron. A positive imbalance makes Vzz more positive, but uneven p orbitals, which aren't counted, often outweigh it.", "The gradient at Au1 and Au2 is less sure than the known error says. Those of linear gold(I) were 11 to 38% too small, and those of square-planar gold(III) up to 1.9 mm/s off, most of all where the measured one is near zero.", "At Zn1, Zn2, Zn3 and Ga, a coarser mesh of k-points may change the gradient by up to a quarter, or by 0.04 × 10²¹ V/m² where it is small."]}, "run_times": {"this_property": ["r²SCAN single point with electric field gradients (12 atoms, 980 k-points): 80 s on 4 vCPUs (Intel Xeon).", "r²SCAN single point with electric field gradients on a coarser k-mesh as a check (12 atoms, 440 k-points): 28 s on 4 vCPUs (Intel Xeon).", "r²SCAN single point (12 atoms, 440 k-points): 69 s on 4 vCPUs (AMD EPYC).", "Together these used 12 vCPU-minutes."]}}